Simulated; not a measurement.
{"formula": "SnSe", "space_group": "Pnma", "property": "a calculation that gave no result", "of": {"calculation": "a search for hops corrected by DFT", "settings": {"ion": "Sn", "by": "vacancy", "directions": 1}}, "method": {"name": "a search for hops corrected by DFT, for the crystal as relaxed in r²SCAN+rVV10", "program": "UPET 0.3.1, and the DFT code"}, "caution": "The crystal's structure or ground state is in some doubt; see the notes after the results.", "structure": {"cell": {"a": 11.528, "b": 4.121, "c": 4.577}, "sites": [["Sn", "4c", 0.1179, 0.25, 0.1162], ["Se", "4c", 0.3536, 0.25, 0.0145]], "relaxed_in": "r²SCAN+rVV10", "starting_structure": "a calculated one from the Materials Project"}, "ground_state": {"method": "r²SCAN+rVV10", "program": "dft", "energy_above_hull_meV_per_atom": 0, "magnetic_order": "none"}, "notes_on_the_results": {"notes": ["No barrier is given for Sn by vacancies, since DFT didn't settle the saddle in 10 steps from the learned potential's structure. The search ran in the learned potential PET-MAD, in a supercell of 64 atoms that repeats every 12.3 Å, with the crystal's lattice held. The vacancy is made by removing Sn²⁺, against a uniform background charge. Energies are counted from the vacancy's lowest form, and the potential's values, in the same supercell, are in brackets. Those come from structures that the potential relaxed and DFT didn't. The hops calculated in r²SCAN+rVV10 are one of 4.12 Å along b, with its saddle at 1.03 eV (1.00); one of 4.33 Å along ⟨122⟩, at 1.71 eV (1.08). DFT's steps broke off before they had settled the saddle at 1.71 eV, so that energy is only the last step's, and is no result. The potential's own energies, on structures that it relaxed and DFT didn't, give 1.00 eV in this supercell. Taken as they stand, DFT's give a path along b at 1.03 eV. That figure comes from a run that broke down, so it is no result. In the supercell the potential has 1.00 eV for the saddle that limits its own easiest path, and on the same structures, with no atom moved, a second potential, PET-OMat, has 0.80 eV.", "The remaining notes are on the crystal's structure and ground state.", "At its size, the gap in r²SCAN+rVV10 is typically 20 to 40% too narrow, by our tests, and can be under half the real one."]}, "run_times": {"this_calculation": ["The learned potential PET-MAD, relaxations and nudged elastic bands for a vacancy's hops (63 atoms, at least 4 paths, minima and saddles relaxed again with 319 atoms): 5.8 min on 16 vCPUs (Intel Xeon).", "The learned potential PET-MAD, finite-difference Hessian to precondition DFT's steps, 3 runs (63 atoms): 35 to 41 s each on 4 vCPUs (AMD EPYC), summing to 1.9 min.", "r²SCAN+rVV10 single point, 18 runs (63 atoms, 1 k-point, charged cell): 48 to 66 s each on 4 vCPUs (Intel Xeon), summing to 17 min.", "Together these used 2.8 vCPU-hours."]}}